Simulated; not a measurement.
{"step": "cyclo[C(CCH2)CHCH(O)CHCHCH]* → cyclo[C(CCH)CHCH(O)CHCHCH]* + H*", "face": "Mo(111)", "about": "Part of a network of reactions for the thermal atomic layer deposition of Mo on itself. The slab was cut from the crystal at rev-vdW-DF2's lattice (a = 3.149 Å), and is 9.7 Å thick, with its lowest 50% of atoms held. In rev-vdW-DF2 its surface energy is 8% above that of the lowest face that was tried, (110). In rev-vdW-DF2's tests of this slab with Cl, CO and an adatom, a finer k-mesh than the energies' moved an energy of adsorption by up to 0.03 eV (1.5%), a wider cell (where the site was the same) by 0.010 eV (0.6%), and more held layers by 0.06 eV (3.7%), where the percentages are of those energies' mean size.", "method": "Plane-wave PAW DFT in our DFT code. rev-vdW-DF2 made the structures and vibrations, from starts that learned potentials proposed, and r²SCAN+rVV10, optB88-vdW and RPBE are single points on those structures. optB88-vdW is close kin to rev-vdW-DF2, so their agreement shows little, and RPBE has no dispersion, so it binds large fragments too weakly. A star marks what is adsorbed. Each fragment is alone in its cell on a clean face, where a film that grows is crowded and rough. Energies are electronic, with no zero-point energy unless they say so. The slab is Mo84, with its lowest 42 atoms held, in a cell of 1.20 nm² by 25 Å, with a dipole correction. Its k-mesh is 2×2 shifted for structures and 3×3 shifted for energies, which are extrapolated from a Gaussian smearing of 0.2 eV. Each energy had a search for lower electronic states. rev-vdW-DF2's also tested for a magnet, and the other methods have spin only where it found one. Wavenumbers are with the slab held still, so by the reduced mass the stretch of a bond to one of its atoms is too low, by up to about half where that atom is much the lighter. Reactants and products are each at their lowest found, and apart, from runs that aren't among those timed here. Atoms count as bonded within 1.22 times the sum of their covalent radii plus 0.1 Å, and hollows of different stacking aren't told apart.", "search": "The learned potential PET-MAD began 18 scans and 40 guesses with the bonds half made, and refined the lowest, which it also tried at 24 other places. Another learned potential climbed from 32 copies of the lowest tops. DFT tried 2 of the lowest paths, and a lower one may exist. Moves between sites and conformers are taken to be faster than the step. One calculator jumped between all these structures, which is the likely cause of any warning on its trajectory's energy.", "known_errors": ["Against 15 barriers of small molecules on Ru, Rh, Ir and NiAl, derived from measurements (three are those of functionals that match molecular beams, one of them RPBE), the mean absolute error was 0.41 eV (46% of the mean size) in rev-vdW-DF2, 0.50 (55%) in r²SCAN+rVV10, 0.35 (39%) in optB88-vdW and 0.16 (18%) in RPBE. On average rev-vdW-DF2 put the 7 from the gas 0.56 eV (77%) too low, the 5 splittings on the surface 0.29 eV (31%) too low and the 3 recombinations 0.28 eV (22%) too high. In rev-vdW-DF2, 29 differences between them of over 0.2 eV (0.87 on average) were 58% off, and 86% had the right sign. So rev-vdW-DF2 missed our pass mark (0.2 eV and 25%, with differences under 50% off and 85% right in sign). RPBE met it. Trends between faces are barely tested. No measured case had a halogen, a precursor or a large ligand, or was on Mo or a silicide.", "A random 162 steps were searched again on PET-MAD alone, about three times as hard and from another seed. In rev-vdW-DF2 its top was over 0.1 eV lower (about 14% of a typical barrier) in 24, and that much higher in 11. Only 10 of the lower ones were converged saddles that lead to the products, and those were at most 0.5 eV lower.", "As a test of the program alone, VASP made r²SCAN+rVV10 single points on the same structures for 1099 steps of smaller fragments without spin. Its barriers differed from our DFT code's by a mean 0.004 eV (0.6% of their mean size), and by at most 0.03."], "outcome": "The top is a saddle that was converged on DFT's forces, with a negative curvature along its mode. DFT relaxations from its two sides gave the structures before and after it. Those could stop at 0.05 eV/Å, so either may be a shelf and no true minimum.", "top_above_the_reactants_eV": {"rev-vdW-DF2": 0.43, "r²SCAN+rVV10": 0.37, "optB88-vdW": 0.56, "RPBE": 0.54, "range": "0.19 eV, 40% of their mean size (0.19 eV without RPBE)"}, "reaction_energy_eV": {"rev-vdW-DF2": -0.32, "r²SCAN+rVV10": -0.4, "optB88-vdW": -0.14, "RPBE": -0.2, "range": "0.26 eV, 98% of their mean size (0.26 eV without RPBE)", "signs": "agree"}, "rates": {"about": "By transition-state theory, at kT/h over the highest in free energy of the top and the two sides, with no tunnelling, diffusion or count of equivalent paths. Where two fragments meet, a constant is per site, and is to be multiplied by both coverages. The adsorbate's atoms vibrate harmonically on a rigid slab, with imaginary modes and those under 50 cm⁻¹ raised to that, which understates the entropy of what is loosely bound.", "°C": [200, 300, 400], "forward": {"rev-vdW-DF2_zero_point_change_to_the_top_eV": -0.22, "rev-vdW-DF2_prefactor_over_the_top_at_300_°C_per_s": "9.8e+12", "log10_rate_constant_per_s": {"rev-vdW-DF2": [10.7, 11.2, 11.5], "r²SCAN+rVV10": [11.3, 11.7, 12.0], "optB88-vdW": [9.3, 10.0, 10.5], "RPBE": [9.5, 10.2, 10.7], "range": [2.0, 1.7, 1.5], "range_without_RPBE": [2.0, 1.7, 1.5]}}, "backward": {"rev-vdW-DF2_zero_point_change_to_the_top_eV": -0.02, "rev-vdW-DF2_prefactor_over_the_top_at_300_°C_per_s": "8.1e+12", "log10_rate_constant_per_s": {"rev-vdW-DF2": [5.1, 6.5, 7.5], "r²SCAN+rVV10": [4.8, 6.2, 7.3], "optB88-vdW": [5.6, 6.9, 7.8], "RPBE": [5.1, 6.5, 7.5], "range": [0.8, 0.7, 0.5], "range_without_RPBE": [0.8, 0.7, 0.5]}}}, "in_rev-vdW-DF2": {"apart": {"cyclo[C(CCH2)CHCH(O)CHCHCH]*": "C to 2 Mo (×2); C to 1 Mo (×5); O to 2 Mo", "cyclo[C(CCH)CHCH(O)CHCHCH]*": "C to 4 Mo (×2); C to 1 Mo (×4); O to 1 Mo; C to 2 Mo", "H*": "H to 2 Mo"}, "along_the_path": {"before": {"eV_against_the_top_on_the_structures_mesh": -0.36, "parting_C1–H3_Å": 1.13, "bonded": "C to 1 Mo (×4); H to 1 Mo; C to 3 Mo; C to 2 Mo (×2); O to 2 Mo"}, "top": {"eV_against_the_top_on_the_structures_mesh": 0.0, "parting_C1–H3_Å": 1.5, "bonded": "C to 3 Mo (×2); H to 1 Mo; C to 2 Mo (×2); C to 1 Mo (×3); O to 2 Mo"}, "after": {"eV_against_the_top_on_the_structures_mesh": -0.63, "parting_C1–H3_Å": 2.68, "bonded": "C to 3 Mo (×2); H to 2 Mo; C to 2 Mo (×2); C to 1 Mo (×3); O to 2 Mo"}}, "at_the_top": {"bonds_to_the_slab_Å": {"C1–Mo(s)": [2.34, 2.44, 2.58], "H3–Mo(s)": [1.84], "C4–Mo(s)": [2.32, 2.35, 2.4], "C5–Mo(s)": [2.37, 2.48], "C6–Mo(s)": [2.43, 2.53], "C8–Mo(s)": [2.21], "C10–Mo(s)": [2.67], "O14–Mo(s)": [2.07, 2.15], "C15–Mo(s)": [2.2]}, "own_bonds_Å": {"C1–C4": 1.5, "C4–C5": 1.46, "C5–C6": 1.47, "C6–C8": 1.44, "C8–C10": 1.42, "C10–C12": 1.53, "C12–O14": 1.47, "C5–C15": 1.47, "C12–C15": 1.51}, "bader_charge_e": -2.54, "bader_charges_e": {"C1": -0.47, "C4": -0.51, "C5": -0.14, "C6": -0.21, "C8": -0.19, "C10": -0.16, "C12": 0.46, "O14": -1.07, "C15": -0.23}, "work_function_eV": {"clean": 4.27, "with_it": 3.88}, "d_band_centre_of_the_bonded_atoms_when_clean_eV": -0.14, "largest_move_of_a_slab_atom_Å": 0.25, "wavenumbers_cm-1": "1061i 118 150 209 238 278 291 315 345 374 430 450 459 493 508 550 552 605 609 685 708 742 772 811 815 822 868 918 958 996 1074 1078 1122 1179 1218 1232 1251 1306 1323 1360 1403 1507 2857 2869 2976 2993 3038 3045", "structure_Å": "C1 0.00 0.00 1.13; H2 -0.43 0.11 2.15; H3 1.10 0.99 0.93; C4 0.99 -1.13 1.06; C5 0.75 -2.43 1.68; C6 1.93 -3.31 1.76; H7 2.86 -2.82 2.04; C8 1.73 -4.67 2.20; H9 2.56 -5.20 2.69; C10 0.47 -5.30 2.03; H11 0.38 -6.31 2.45; C12 -0.79 -4.45 2.16; H13 -1.17 -4.65 3.18; O14 -1.89 -4.90 1.29; C15 -0.57 -2.95 2.00; H16 -1.20 -2.32 2.65; Mo(s) -1.81 0.31 -0.68; Mo(s) -0.91 -1.99 0.05; Mo(s) -0.10 2.08 0.06; Mo(s) 1.57 -2.63 -0.65; Mo(s) 3.10 -0.62 0.06; Mo(s) 2.32 -5.06 0.11; Mo(s) -2.61 -4.10 -0.56; Mo(s) -1.75 -6.55 0.05"}}, "run_times": ["a search for a fragment's poses with the learned potential PET-MAD (100 atoms): 815 s on 16 vCPUs (AMD EPYC).", "a search for a step's saddles with the learned potential PET-MAD (100 atoms): 1,067 s on 16 vCPUs (Intel Xeon).", "rev-vdW-DF2 search for a saddle and its ends in our DFT code, with the learned potential PET-MAD choosing the steps (100 atoms): 890 s on 16 vCPUs (AMD EPYC).", "rev-vdW-DF2 relaxation of a slab in our DFT code (84 atoms): 71 s on 16 vCPUs (Intel Xeon).", "rev-vdW-DF2 single point on a slab in our DFT code, with a search for lower electronic states, 3 runs (84 to 100 atoms): 55 to 2,121 s each on 16 vCPUs (AMD EPYC, Intel Xeon).", "r²SCAN+rVV10 single point on a slab in our DFT code, with a search for lower electronic states, 2 runs (84 to 100 atoms): 183 to 394 s each on 16 vCPUs (AMD EPYC).", "optB88-vdW single point on a slab in our DFT code, with a search for lower electronic states, 2 runs (84 to 100 atoms): 81 to 125 s each on 16 vCPUs (AMD EPYC, Intel Xeon).", "RPBE single point on a slab in our DFT code, with a search for lower electronic states, 2 runs (84 to 100 atoms): 83 to 168 s each on 16 vCPUs (AMD EPYC, Intel Xeon).", "searches for saddles and their ends with a learned potential, and not DFT (100 atoms): 21 s on one shared H100.", "rev-vdW-DF2 force constants of an adsorbate by finite differences in our DFT code, 3 runs (100 atoms): 863 to 2,125 s each on 16 vCPUs (AMD EPYC, Intel Xeon)."]}